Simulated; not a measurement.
{"formula": "MgBeSi2As4", "space_group": "I-4", "property": "elastic stiffness", "method": {"name": "r²SCAN, from the stresses under strains of about 1% with the atoms relaxed, at 0 K", "program": "dft", "known_error": "In our tests of r²SCAN on semiconductors and insulators without moments, the bulk modulus was typically 6% from the measured one (167 crystals), and the shear modulus 4%, mostly too high (57)."}, "notes": ["The constants are the independent ones, in Voigt's notation, with x along a and y in the plane of a and b.", "The first three moduli are a polycrystal's, as Hill's means of Reuss's and Voigt's bounds, and they give the sound speeds and the Debye temperature. The hydrostatic bulk modulus is a single crystal's, in the limit of zero pressure. The minimum conductivity is Cahill's estimate of what vibrations alone would carry in the same solid fully disordered, at high temperature, and isn't the crystal's.", "An elastically stable crystal can still have unstable vibrations.", "The remaining notes are on the crystal's structure and ground state.", "The gap in r²SCAN is typically 20 to 30% too narrow, by our tests."], "values": {"bulk_modulus_GPa": 73.4, "shear_modulus_GPa": 43.6, "young_modulus_GPa": 109, "poisson_ratio": 0.25, "elastically_stable": true, "elastic_constants_GPa": {"C11": 114, "C12": 50.0, "C13": 54.3, "C33": 114, "C44": 56.5, "C66": 52.4, "C16": -0.1}, "density_g_per_cm3": 3.82, "hydrostatic_bulk_modulus_GPa": 73.4, "bulk_modulus_bounds_GPa": [73.4, 73.4], "shear_modulus_bounds_GPa": [41.8, 45.4], "universal_anisotropy_index": 0.43, "bulk_over_shear_modulus": 1.68, "young_moduli_along_x_y_z_GPa": [82.1, 82.1, 78.5], "linear_compressibilities_along_x_y_z_per_TPa": [4.65, 4.65, 4.33], "longitudinal_sound_speed_km_per_s": 5.87, "transverse_sound_speed_km_per_s": 3.38, "mean_sound_speed_km_per_s": 3.75, "debye_temperature_K": 404, "minimum_lattice_thermal_conductivity_W_per_m_K": 0.92}, "structure": {"cell": {"a": 5.576, "c": 10.884}, "sites": [["Mg", "2a", 0, 0, 0], ["Be", "2c", 0, 0.5, 0.25], ["Si", "2b", 0, 0, 0.5], ["Si", "2d", 0, 0.5, 0.75], ["As", "8g", 0.2299, 0.2408, 0.3665]], "relaxed_in": "r²SCAN", "starting_structure": "a calculated one from the Open Quantum Materials Database"}, "ground_state": {"method": "r²SCAN", "program": "dft", "energy_above_hull_meV_per_atom": 47, "magnetic_order": "none"}, "run_times": {"this_property": ["r²SCAN relaxation in a fixed cell for the elastic constants, 4 runs (8 atoms, 128 k-points): from 35 s (5 steps) to 2.5 min (4 steps) on 4 vCPUs, summing to 5.2 min.", "r²SCAN relaxation in a fixed cell for the elastic constants (8 atoms, 128 k-points, 2 steps): 8 s on 16 vCPUs (AMD EPYC).", "Together these used 23 vCPU-minutes."]}}